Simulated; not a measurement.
{"series": "Ions by the loss of CF3 from straight perfluoroalkanes, in the gas", "what_changes": "the number of carbons", "about": "These values are gathered from the members' own records, and the series may have further members that aren't given here. A pair of members is compared in the methods that have both. The methods disagree on it if two put it in opposite orders, each by more than any stated margin, and it's otherwise too close to tell if one is within that margin. Signs are counted likewise. A percentage is null where the mean size is within the margin. Agreement between methods doesn't show that they're right.", "quantities": [{"quantity": "the threshold at 0 K of dissociative ionisation, in eV", "methods_and_checks": ["A threshold is the least energy that an electron has to bring for the parts at rest, with no barrier or resonance calculated, and a negative one means that the step gives out energy. Single points in PySCF, in a triple-zeta basis with diffuse functions (quadruple zeta for CCSD(T)), on ωB97X-D3(BJ) structures, with a shared spin–orbit shift and, unless the value is vertical, zero-point energy. A member may never have been made. Each ion has the lowest form that any start reached. Other isomers weren't searched for, and may lie lower. The check that follows covers only the members that are marked as within it. On 16 measured thresholds of dissociative ionisation (of halomethanes, three hydrides and three carbonyls), ωB97M-V is off by a mean of 0.25 eV (2.1%), which passes the limit of 3% that was set beforehand, as do its trends."], "members": [{"member": "e⁻ + C2F6 → CF3⁺ + CF3 + 2 e⁻", "note": "It's within the check.", "ωB97M-V": 13.13, "PBE0-D3(BJ)": 12.98, "r²SCAN-D4": 12.91, "B2GP-PLYP-D3(BJ)": 13.06, "CCSD(T)": 13.23}, {"member": "e⁻ + C3F8 → C2F5⁺ + CF3 + 2 e⁻", "note": "It's within the check.", "ωB97M-V": 13.15, "PBE0-D3(BJ)": 12.98, "r²SCAN-D4": 12.9, "B2GP-PLYP-D3(BJ)": 13.09}, {"member": "e⁻ + C4F10 → n-C3F7⁺ + CF3 + 2 e⁻", "note": "It's within the check.", "ωB97M-V": 12.97, "PBE0-D3(BJ)": 12.76, "r²SCAN-D4": 12.7, "B2GP-PLYP-D3(BJ)": 12.91}, {"member": "e⁻ + C5F12 → n-C4F9⁺ + CF3 + 2 e⁻", "note": "It's within the check.", "ωB97M-V": 12.79, "PBE0-D3(BJ)": 12.58, "r²SCAN-D4": 12.47, "B2GP-PLYP-D3(BJ)": 12.74}], "agreement": {"margin": 0.05, "all methods": {"on_each_member's_sign": {"agree": 4, "disagree": 0}, "on_each_pair's_order": {"agree": 5, "disagree": 0, "too_close_to_tell": 1}}, "PBE0-D3(BJ) against ωB97M-V": {"on_each_member's_sign": {"agree": 4, "disagree": 0}, "on_each_pair's_order": {"agree": 5, "disagree": 0, "too_close_to_tell": 1}, "mean_difference": -0.185, "mean_absolute_difference_as_percent_of_the_mean_size": 1.4, "mean_absolute_difference_in_changes_between_members_as_percent_of_their_mean_size": 17.7}, "r²SCAN-D4 against ωB97M-V": {"on_each_member's_sign": {"agree": 4, "disagree": 0}, "on_each_pair's_order": {"agree": 5, "disagree": 0, "too_close_to_tell": 1}, "mean_difference": -0.265, "mean_absolute_difference_as_percent_of_the_mean_size": 2.0, "mean_absolute_difference_in_changes_between_members_as_percent_of_their_mean_size": 25.8}, "B2GP-PLYP-D3(BJ) against ωB97M-V": {"on_each_member's_sign": {"agree": 4, "disagree": 0}, "on_each_pair's_order": {"agree": 5, "disagree": 0, "too_close_to_tell": 1}, "mean_difference": -0.06, "mean_absolute_difference_as_percent_of_the_mean_size": 0.5, "mean_absolute_difference_in_changes_between_members_as_percent_of_their_mean_size": 4.8}}}, {"quantity": "the threshold at 0 K of dissociative attachment, with the electron on what remains, in eV", "methods_and_checks": ["A threshold is the least energy that an electron has to bring for the parts at rest, with no barrier or resonance calculated, and a negative one means that the step gives out energy. Single points in PySCF, in a triple-zeta basis with diffuse functions (quadruple zeta for CCSD(T)), on ωB97X-D3(BJ) structures, with a shared spin–orbit shift and, unless the value is vertical, zero-point energy. A member may never have been made. Each ion has the lowest form that any start reached. Other isomers weren't searched for, and may lie lower. Thresholds of attachment aren't checked against measurements."], "members": [{"member": "e⁻ + C2F6 → CF3⁻ + CF3", "ωB97M-V": 2.39, "PBE0-D3(BJ)": 2.4, "r²SCAN-D4": 2.28, "B2GP-PLYP-D3(BJ)": 2.34, "CCSD(T)": 2.43}, {"member": "e⁻ + C3F8 → C2F5⁻ + CF3", "ωB97M-V": 2.07, "PBE0-D3(BJ)": 2.06, "r²SCAN-D4": 1.96, "B2GP-PLYP-D3(BJ)": 2.01}, {"member": "e⁻ + C4F10 → n-C3F7⁻ + CF3", "ωB97M-V": 1.89, "PBE0-D3(BJ)": 1.86, "r²SCAN-D4": 1.78, "B2GP-PLYP-D3(BJ)": 1.82}, {"member": "e⁻ + C5F12 → n-C4F9⁻ + CF3", "ωB97M-V": 1.79, "PBE0-D3(BJ)": 1.75, "r²SCAN-D4": 1.67, "B2GP-PLYP-D3(BJ)": 1.72}], "agreement": {"margin": 0.05, "all methods": {"on_each_member's_sign": {"agree": 4, "disagree": 0}, "on_each_pair's_order": {"agree": 6, "disagree": 0}}, "PBE0-D3(BJ) against ωB97M-V": {"on_each_member's_sign": {"agree": 4, "disagree": 0}, "on_each_pair's_order": {"agree": 6, "disagree": 0}, "mean_difference": -0.0175, "mean_absolute_difference_as_percent_of_the_mean_size": 1.1, "mean_absolute_difference_in_changes_between_members_as_percent_of_their_mean_size": 8.6}, "r²SCAN-D4 against ωB97M-V": {"on_each_member's_sign": {"agree": 4, "disagree": 0}, "on_each_pair's_order": {"agree": 6, "disagree": 0}, "mean_difference": -0.113, "mean_absolute_difference_as_percent_of_the_mean_size": 5.5, "mean_absolute_difference_in_changes_between_members_as_percent_of_their_mean_size": 1.5}, "B2GP-PLYP-D3(BJ) against ωB97M-V": {"on_each_member's_sign": {"agree": 4, "disagree": 0}, "on_each_pair's_order": {"agree": 6, "disagree": 0}, "mean_difference": -0.0625, "mean_absolute_difference_as_percent_of_the_mean_size": 3.1, "mean_absolute_difference_in_changes_between_members_as_percent_of_their_mean_size": 3.5}}}, {"quantity": "the threshold at 0 K of dissociative attachment, with the electron on what is lost, in eV", "methods_and_checks": ["A threshold is the least energy that an electron has to bring for the parts at rest, with no barrier or resonance calculated, and a negative one means that the step gives out energy. Single points in PySCF, in a triple-zeta basis with diffuse functions (quadruple zeta for CCSD(T)), on ωB97X-D3(BJ) structures, with a shared spin–orbit shift and, unless the value is vertical, zero-point energy. A member may never have been made. Each ion has the lowest form that any start reached. Other isomers weren't searched for, and may lie lower. Thresholds of attachment aren't checked against measurements."], "members": [{"member": "e⁻ + C3F8 → C2F5 + CF3⁻", "ωB97M-V": 2.17, "PBE0-D3(BJ)": 2.18, "r²SCAN-D4": 2.09, "B2GP-PLYP-D3(BJ)": 2.15}, {"member": "e⁻ + C4F10 → n-C3F7 + CF3⁻", "ωB97M-V": 2.1, "PBE0-D3(BJ)": 2.08, "r²SCAN-D4": 2.01, "B2GP-PLYP-D3(BJ)": 2.06}, {"member": "e⁻ + C5F12 → n-C4F9 + CF3⁻", "ωB97M-V": 2.1, "PBE0-D3(BJ)": 2.09, "r²SCAN-D4": 2.01, "B2GP-PLYP-D3(BJ)": 2.07}], "agreement": {"margin": 0.05, "all methods": {"on_each_member's_sign": {"agree": 3, "disagree": 0}, "on_each_pair's_order": {"agree": 2, "disagree": 0, "too_close_to_tell": 1}}, "PBE0-D3(BJ) against ωB97M-V": {"on_each_member's_sign": {"agree": 3, "disagree": 0}, "on_each_pair's_order": {"agree": 2, "disagree": 0, "too_close_to_tell": 1}, "mean_difference": -0.00667, "mean_absolute_difference_as_percent_of_the_mean_size": 0.6, "mean_absolute_difference_in_changes_between_members_as_percent_of_their_mean_size": null}, "r²SCAN-D4 against ωB97M-V": {"on_each_member's_sign": {"agree": 3, "disagree": 0}, "on_each_pair's_order": {"agree": 2, "disagree": 0, "too_close_to_tell": 1}, "mean_difference": -0.0867, "mean_absolute_difference_as_percent_of_the_mean_size": 4.1, "mean_absolute_difference_in_changes_between_members_as_percent_of_their_mean_size": null}, "B2GP-PLYP-D3(BJ) against ωB97M-V": {"on_each_member's_sign": {"agree": 3, "disagree": 0}, "on_each_pair's_order": {"agree": 2, "disagree": 0, "too_close_to_tell": 1}, "mean_difference": -0.03, "mean_absolute_difference_as_percent_of_the_mean_size": 1.4, "mean_absolute_difference_in_changes_between_members_as_percent_of_their_mean_size": null}}}]}